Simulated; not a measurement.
{"series": "The ions of TaHX, in the gas", "what_changes": "the ligand X", "about": "These values are gathered from the members' own records, and the series may have further members that aren't given here. A pair of members is compared in the methods that have both. The methods disagree on it if two put it in opposite orders, each by more than any stated margin, and it's otherwise too close to tell if one is within that margin. Signs are counted likewise. A percentage is null where the mean size is within the margin. Agreement between methods doesn't show that they're right.", "quantities": [{"quantity": "the vertical ionisation energy, in eV", "methods_and_checks": ["Single points in PySCF, in a triple-zeta basis with diffuse functions (quadruple zeta for CCSD(T)), on ωB97X-D3(BJ) structures, with a shared spin–orbit shift and, unless the value is vertical, zero-point energy. A member may never have been made. The check that follows covers only the members that are marked as within it. On 24 measured vertical ionisation energies of transition metals' compounds (d⁰ and d¹⁰ halides and oxides, metallocenes and two carbonyls), ωB97M-V is off by a mean of 0.22 eV (2.3%), which passes the limit of 5% that was set beforehand, as do its trends."], "members": [{"member": "TaH2 (X = H)", "note": "The doublet of TaH2 lies too close to its quartet to be sure of its spin.", "ωB97M-V": 7.46, "PBE0-D3(BJ)": 7.56, "r²SCAN-D4": 7.59, "B2GP-PLYP-D3(BJ)": 7.4, "CCSD(T)": 7.44}, {"member": "TaHF (X = F)", "note": "The doublet of TaHF lies too close to its quartet to be sure of its spin.", "ωB97M-V": 7.84, "PBE0-D3(BJ)": 7.95, "r²SCAN-D4": 7.91, "B2GP-PLYP-D3(BJ)": 7.8, "CCSD(T)": 7.85}, {"member": "TaHCl (X = Cl)", "note": "The doublet of TaHCl lies too close to its quartet to be sure of its spin.", "ωB97M-V": 7.73, "PBE0-D3(BJ)": 7.8, "r²SCAN-D4": 7.77, "B2GP-PLYP-D3(BJ)": 7.68, "CCSD(T)": 7.74}], "agreement": {"margin": 0.05, "all methods": {"on_each_member's_sign": {"agree": 3, "disagree": 0}, "on_each_pair's_order": {"agree": 3, "disagree": 0}}, "PBE0-D3(BJ) against ωB97M-V": {"on_each_member's_sign": {"agree": 3, "disagree": 0}, "on_each_pair's_order": {"agree": 3, "disagree": 0}, "mean_difference": 0.0933, "mean_absolute_difference_as_percent_of_the_mean_size": 1.2, "mean_absolute_difference_in_changes_between_members_as_percent_of_their_mean_size": 10.5}, "r²SCAN-D4 against ωB97M-V": {"on_each_member's_sign": {"agree": 3, "disagree": 0}, "on_each_pair's_order": {"agree": 3, "disagree": 0}, "mean_difference": 0.08, "mean_absolute_difference_as_percent_of_the_mean_size": 1.0, "mean_absolute_difference_in_changes_between_members_as_percent_of_their_mean_size": 23.7}, "B2GP-PLYP-D3(BJ) against ωB97M-V": {"on_each_member's_sign": {"agree": 3, "disagree": 0}, "on_each_pair's_order": {"agree": 3, "disagree": 0}, "mean_difference": -0.05, "mean_absolute_difference_as_percent_of_the_mean_size": 0.7, "mean_absolute_difference_in_changes_between_members_as_percent_of_their_mean_size": 5.3}, "CCSD(T) against ωB97M-V": {"on_each_member's_sign": {"agree": 3, "disagree": 0}, "on_each_pair's_order": {"agree": 3, "disagree": 0}, "mean_difference": 0.0, "mean_absolute_difference_as_percent_of_the_mean_size": 0.2, "mean_absolute_difference_in_changes_between_members_as_percent_of_their_mean_size": 7.9}}}, {"quantity": "the adiabatic ionisation energy, in eV", "methods_and_checks": ["Single points in PySCF, in a triple-zeta basis with diffuse functions (quadruple zeta for CCSD(T)), on ωB97X-D3(BJ) structures, with a shared spin–orbit shift and, unless the value is vertical, zero-point energy. A member may never have been made. Each ion has the lowest form that any start reached. Other isomers weren't searched for, and may lie lower. The check that follows covers only the members that are marked as within it. On 23 measured adiabatic ionisation energies of transition metals' compounds (small oxides, carbonyls, Cp compounds and three monofluorides), ωB97M-V is off by a mean of 0.22 eV (2.9%), which passes the limit of 5% that was set beforehand, as do its trends."], "members": [{"member": "TaH2 (X = H)", "note": "The doublet of TaH2 lies too close to its quartet to be sure of its spin.", "ωB97M-V": 7.34, "PBE0-D3(BJ)": 7.46, "r²SCAN-D4": 7.48, "B2GP-PLYP-D3(BJ)": 7.3, "CCSD(T)": 7.35}, {"member": "TaHF (X = F)", "note": "The doublet of TaHF lies too close to its quartet to be sure of its spin.", "ωB97M-V": 7.51, "PBE0-D3(BJ)": 7.6, "r²SCAN-D4": 7.56, "B2GP-PLYP-D3(BJ)": 7.5, "CCSD(T)": 7.56}, {"member": "TaHCl (X = Cl)", "note": "The doublet of TaHCl lies too close to its quartet to be sure of its spin.", "ωB97M-V": 7.44, "PBE0-D3(BJ)": 7.48, "r²SCAN-D4": 7.45, "B2GP-PLYP-D3(BJ)": 7.4, "CCSD(T)": 7.48}], "agreement": {"margin": 0.05, "all methods": {"on_each_member's_sign": {"agree": 3, "disagree": 0}, "on_each_pair's_order": {"agree": 2, "disagree": 0, "too_close_to_tell": 1}}, "PBE0-D3(BJ) against ωB97M-V": {"on_each_member's_sign": {"agree": 3, "disagree": 0}, "on_each_pair's_order": {"agree": 2, "disagree": 0, "too_close_to_tell": 1}, "mean_difference": 0.0833, "mean_absolute_difference_as_percent_of_the_mean_size": 1.1, "mean_absolute_difference_in_changes_between_members_as_percent_of_their_mean_size": 47.1}, "r²SCAN-D4 against ωB97M-V": {"on_each_member's_sign": {"agree": 3, "disagree": 0}, "on_each_pair's_order": {"agree": 2, "disagree": 0, "too_close_to_tell": 1}, "mean_difference": 0.0667, "mean_absolute_difference_as_percent_of_the_mean_size": 0.9, "mean_absolute_difference_in_changes_between_members_as_percent_of_their_mean_size": 76.5}, "B2GP-PLYP-D3(BJ) against ωB97M-V": {"on_each_member's_sign": {"agree": 3, "disagree": 0}, "on_each_pair's_order": {"agree": 3, "disagree": 0}, "mean_difference": -0.03, "mean_absolute_difference_as_percent_of_the_mean_size": 0.4, "mean_absolute_difference_in_changes_between_members_as_percent_of_their_mean_size": 17.6}, "CCSD(T) against ωB97M-V": {"on_each_member's_sign": {"agree": 3, "disagree": 0}, "on_each_pair's_order": {"agree": 3, "disagree": 0}, "mean_difference": 0.0333, "mean_absolute_difference_as_percent_of_the_mean_size": 0.4, "mean_absolute_difference_in_changes_between_members_as_percent_of_their_mean_size": 23.5}}}, {"quantity": "the adiabatic electron affinity, in eV", "methods_and_checks": ["Single points in PySCF, in a triple-zeta basis with diffuse functions (quadruple zeta for CCSD(T)), on ωB97X-D3(BJ) structures, with a shared spin–orbit shift and, unless the value is vertical, zero-point energy. A member may never have been made. Each ion has the lowest form that any start reached. Other isomers weren't searched for, and may lie lower. The check that follows covers only the members that are marked as within it. On 36 measured adiabatic electron affinities of transition metals' compounds (mostly oxides and carbonyls, with only two halides), ωB97M-V is off by a mean of 0.20 eV (9.8%), which passes the limit of 12% that was set beforehand, as do its trends."], "members": [{"member": "TaH2 (X = H)", "note": "The methods disagree on the spin of TaH2⁻: the quintet is lower in PBE0-D3(BJ) and r²SCAN-D4, by up to 0.20 eV. The relaxed TaH2⁻ is taken as the triplet in every method. In r²SCAN-D4 the vertical affinity is above the adiabatic one, by up to 0.13 eV in electronic energy, which a method's own lowest structures and states couldn't give. These are single points on ωB97X-D3(BJ)'s, so at least one of the two values is poor there. Its own record has more doubts.", "ωB97M-V": 0.91, "PBE0-D3(BJ)": 0.79, "r²SCAN-D4": 0.77, "B2GP-PLYP-D3(BJ)": 0.82, "CCSD(T)": 1.06}, {"member": "TaHF (X = F)", "note": "The doublet of TaHF lies too close to its quartet to be sure of its spin. In the reference determinant of B2GP-PLYP-D3(BJ), TaHF⁻ is a mixture of spins (⟨S²⟩ is 2.18, against 2.00 for a pure triplet), which makes B2GP-PLYP-D3(BJ) less sure.", "ωB97M-V": 1.17, "PBE0-D3(BJ)": 0.95, "r²SCAN-D4": 0.87, "B2GP-PLYP-D3(BJ)": 1.07, "CCSD(T)": 1.21}, {"member": "TaHCl (X = Cl)", "note": "The methods disagree on the spin of TaHCl⁻: the quintet is lower in PBE0-D3(BJ) and r²SCAN-D4, by up to 0.13 eV. The relaxed TaHCl⁻ is taken as the triplet in every method. The doublet of TaHCl lies too close to its quartet to be sure of its spin.", "ωB97M-V": 1.48, "PBE0-D3(BJ)": 1.17, "r²SCAN-D4": 1.09, "B2GP-PLYP-D3(BJ)": 1.39, "CCSD(T)": 1.46}], "agreement": {"margin": 0.05, "all methods": {"on_each_member's_sign": {"agree": 3, "disagree": 0}, "on_each_pair's_order": {"agree": 3, "disagree": 0}}, "PBE0-D3(BJ) against ωB97M-V": {"on_each_member's_sign": {"agree": 3, "disagree": 0}, "on_each_pair's_order": {"agree": 3, "disagree": 0}, "mean_difference": -0.217, "mean_absolute_difference_as_percent_of_the_mean_size": 18.3, "mean_absolute_difference_in_changes_between_members_as_percent_of_their_mean_size": 33.3}, "r²SCAN-D4 against ωB97M-V": {"on_each_member's_sign": {"agree": 3, "disagree": 0}, "on_each_pair's_order": {"agree": 3, "disagree": 0}, "mean_difference": -0.277, "mean_absolute_difference_as_percent_of_the_mean_size": 23.3, "mean_absolute_difference_in_changes_between_members_as_percent_of_their_mean_size": 43.9}, "B2GP-PLYP-D3(BJ) against ωB97M-V": {"on_each_member's_sign": {"agree": 3, "disagree": 0}, "on_each_pair's_order": {"agree": 3, "disagree": 0}, "mean_difference": -0.0933, "mean_absolute_difference_as_percent_of_the_mean_size": 7.9, "mean_absolute_difference_in_changes_between_members_as_percent_of_their_mean_size": 1.8}, "CCSD(T) against ωB97M-V": {"on_each_member's_sign": {"agree": 3, "disagree": 0}, "on_each_pair's_order": {"agree": 3, "disagree": 0}, "mean_difference": 0.0567, "mean_absolute_difference_as_percent_of_the_mean_size": 5.9, "mean_absolute_difference_in_changes_between_members_as_percent_of_their_mean_size": 29.8}}}, {"quantity": "the peak of the total cross section for ionisation by electrons, in Å²", "methods_and_checks": ["The binary-encounter-Bethe (BEB) model, on PySCF's Hartree–Fock orbitals with its threshold moved to DFT's ionisation energy, or on G₀W₀'s levels from ωB97X-D3(BJ). Both have core potentials beyond Ne. On 1 measured peak cross section of a transition metal's compound, BEB on Hartree–Fock's levels is off by 0.30 Å² (2.0%), but that is too few to judge."], "members": [{"member": "TaH2 (X = H)", "note": "The doublet of TaH2 lies too close to its quartet to be sure of its spin.", "BEB on Hartree–Fock's levels": 7.24, "BEB on G₀W₀'s levels": 7.98}, {"member": "TaHF (X = F)", "note": "The doublet of TaHF lies too close to its quartet to be sure of its spin.", "BEB on Hartree–Fock's levels": 6.66, "BEB on G₀W₀'s levels": 7.63}, {"member": "TaHCl (X = Cl)", "note": "The doublet of TaHCl lies too close to its quartet to be sure of its spin.", "BEB on Hartree–Fock's levels": 9.16, "BEB on G₀W₀'s levels": 10.3}], "agreement": {"BEB on G₀W₀'s levels against BEB on Hartree–Fock's levels": {"on_each_member's_sign": {"agree": 3, "disagree": 0}, "on_each_pair's_order": {"agree": 3, "disagree": 0}, "mean_difference": 0.95, "mean_absolute_difference_as_percent_of_the_mean_size": 12.4, "mean_absolute_difference_in_changes_between_members_as_percent_of_their_mean_size": 16.0}}}, {"quantity": "the mean static electronic polarisability, in Å³", "methods_and_checks": ["ωB97M-V without its VV10 term, in PySCF, with all electrons in x2c-TZVPPall and diffuse functions. The polarisability is the electronic part alone, from the dipole in small static fields. The check that follows covers only the members that are marked as within it. On 16 measured polarisabilities (of hydrides, halides, three metallocenes and OsO4), ωB97M-V is off by a mean of 0.31 Å³ (3.6%), which passes the limit of 6% that was set beforehand, as do its trends."], "members": [{"member": "TaH2 (X = H)", "note": "The doublet of TaH2 lies too close to its quartet to be sure of its spin.", "ωB97M-V": 9.47}, {"member": "TaHF (X = F)", "note": "The doublet of TaHF lies too close to its quartet to be sure of its spin.", "ωB97M-V": 8.54}, {"member": "TaHCl (X = Cl)", "note": "The doublet of TaHCl lies too close to its quartet to be sure of its spin.", "ωB97M-V": 10.4}]}]}